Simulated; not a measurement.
{"formula": "C16H15N3O", "space_group": "P-1", "property": "Bader charges", "method": {"name": "r²SCAN+rVV10, with Bader's analysis of the density", "program": "our DFT code", "known_error": "In our tests on over 100 crystals, our DFT code's and VASP's mean charges of an element differed by 0.01 e in the median, and by about 0.3 e at most, in perchlorates, where our DFT code's match a calculation with all the electrons."}, "notes": ["Sites are numbered by element in the order of the structure's list, and are given only where an element's atoms differ by 0.05 e or more.", "A Bader charge is not an oxidation state: in a salt it's usually smaller, and in an alloy it also counts how the atoms share the space.", "Our own script averages the atoms' charges, and gives any maximum of the density on a bond between two like atoms of a non-metal or metalloid to those atoms.", "The remaining notes are on the crystal's structure and ground state.", "In a crystal of molecules, the gap in r²SCAN+rVV10 was typically 35 to 45% narrower than by G₀W₀ in our tests."], "structure": {"cell": {"a": 8.2, "b": 9.401, "c": 9.551, "alpha": 80.41, "beta": 66.36, "gamma": 74.91}, "sites": [["C", "2i", 0.0022, 0.1478, 0.3615], ["C", "2i", 0.0168, 0.2639, 0.7953], ["C", "2i", 0.0465, 0.7085, 0.692], ["C", "2i", 0.159, 0.1322, 0.8047], ["C", "2i", 0.1803, 0.0883, 0.9445], ["C", "2i", 0.1953, 0.1126, 0.3136], ["C", "2i", 0.2581, 0.2365, 0.2328], ["C", "2i", 0.2682, 0.0487, 0.6788], ["C", "2i", 0.3071, 0.9614, 0.9577], ["C", "2i", 0.3738, 0.4637, 0.3457], ["C", "2i", 0.3922, 0.9213, 0.6933], ["C", "2i", 0.3868, 0.4313, 0.7947], ["C", "2i", 0.4132, 0.8763, 0.8328], ["C", "2i", 0.4482, 0.2626, 0.1536], ["C", "2i", 0.4634, 0.5767, 0.3405], ["C", "2i", 0.4716, 0.3919, 0.2119], ["H", "2i", 0.0079, 0.2067, 0.5979], ["H", "2i", 0.09, 0.9239, 0.5745], ["H", "2i", 0.0947, 0.1523, 0.0428], ["H", "2i", 0.1101, 0.448, 0.1798], ["H", "2i", 0.1443, 0.6356, 0.3234], ["H", "2i", 0.1776, 0.6397, 0.6834], ["H", "2i", 0.2574, 0.0832, 0.5682], ["H", "2i", 0.2802, 0.0077, 0.3311], ["H", "2i", 0.2543, 0.4353, 0.4376], ["H", "2i", 0.278, 0.5829, 0.9669], ["H", "2i", 0.2817, 0.3682, 0.843], ["H", "2i", 0.3227, 0.9277, 0.0668], ["H", "2i", 0.4239, 0.6533, 0.4267], ["H", "2i", 0.4731, 0.8547, 0.5961], ["H", "2i", 0.4744, 0.2882, 0.0309], ["O", "2i", 0.0506, 0.6441, 0.1055], ["N", "2i", 0.0373, 0.7189, 0.3226], ["N", "2i", 0.1093, 0.3434, 0.2306], ["N", "2i", 0.3841, 0.5432, 0.8711]], "relaxed_in": "r²SCAN+rVV10", "starting_structure": "a measured one from the Crystallography Open Database"}, "values": {"mean_charges_e": {"C": 0.16, "H": 0.18, "O": -1.26, "N": -1.34}, "charges_of_unlike_sites_e": {"C1": -0.07, "C2": 1.51, "C3": 0.36, "C4": -0.03, "C5": -0.03, "C6": -0.08, "C7": 0.4, "C8": -0.05, "C9": -0.03, "C10": -0.09, "C11": -0.03, "C12": 0.35, "C13": -0.02, "C14": 0.09, "C15": -0.05, "C16": 0.4, "H1": 0.46, "H2": 0.05, "H3": 0.1, "H4": 0.5, "H5": 0.46, "H6": 0.1, "H7": 0.05, "H8": 0.05, "H9": 0.06, "H10": 0.51, "H11": 0.1, "H12": 0.06, "H13": 0.06, "H14": 0.05, "H15": 0.05}, "mean_basin_volumes_Å3": {"C": 10.4, "H": 5.7, "O": 17.9, "N": 15.6}}, "ground_state": {"method": "r²SCAN+rVV10", "program": "our DFT code", "energy_above_hull_meV_per_atom": 170, "magnetic_order": "none"}, "notes_on_the_results": {"notes": ["The basins leave out 3% of the cell, where the density is under 0.001 electrons per bohr³."]}, "run_times": {"this_property": ["Our DFT code, r²SCAN+rVV10 single point with Bader charges (70 atoms, 75 k-points): 36 s on 16 vCPUs (AMD EPYC)."]}}